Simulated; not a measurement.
{"formula": "CuH8C10O4F6", "space_group": "P-1", "property": "Bader charges", "method": {"name": "r²SCAN+rVV10, with Bader's analysis of the density", "program": "our DFT code", "known_error": "In our tests on over 100 crystals, our DFT code's and VASP's mean charges of an element differed by 0.01 e in the median, and by about 0.3 e at most, in perchlorates, where our DFT code's match a calculation with all the electrons."}, "notes": ["Sites are numbered by element in the order of the structure's list, and are given only where an element's atoms differ by 0.05 e or more.", "A Bader charge is not an oxidation state: in a salt it's usually smaller, and in an alloy it also counts how the atoms share the space.", "Our own script averages the atoms' charges, and gives any maximum of the density on a bond between two like atoms of a non-metal or metalloid to those atoms.", "The remaining notes are on the crystal's structure and ground state.", "r²SCAN binds monovalent Cu in oxides too weakly against divalent Cu and the metal, by about 0.1 eV for each Cu atom in our test against measurement. So it makes Cu₂O unstable against CuO and Cu, though the real one is stable.", "Without a U, the gap in r²SCAN+rVV10 of a compound with moments on an open d shell can be several times too narrow.", "r²SCAN+rVV10 can choose the wrong magnetic order, or give one to a crystal that really has none."], "caution": "The crystal's structure or ground state is in some doubt; see the notes after the results.", "values": {"mean_charges_e": {"Cu": 1.2, "H": 0.08, "C": 0.69, "O": -1.18, "F": -0.68}, "charges_of_unlike_sites_e": {"C1": 1.88, "C2": 0.83, "C3": -0.04, "C4": -0.04, "C5": 0.82}, "mean_basin_volumes_Å3": {"Cu": 11.3, "H": 5.9, "C": 8.0, "O": 14.9, "F": 14.9}}, "structure": {"cell": {"a": 4.582, "b": 7.909, "c": 8.485, "alpha": 92.3, "beta": 100.39, "gamma": 106.97}, "sites": [["Cu", "1a", 0, 0, 0], ["H", "2i", 0.2339, 0.067, 0.6567], ["H", "2i", 0.2518, 0.5161, 0.1056], ["H", "2i", 0.3552, 0.3651, 0.8969], ["H", "2i", 0.5272, 0.6057, 0.2886], ["C", "2i", 0.2555, 0.7323, 0.6265], ["C", "2i", 0.3774, 0.7982, 0.1536], ["C", "2i", 0.4238, 0.0507, 0.7441], ["C", "2i", 0.4508, 0.627, 0.164], ["C", "2i", 0.473, 0.8866, 0.747], ["O", "2i", 0.1411, 0.7998, 0.0505], ["O", "2i", 0.3191, 0.1597, 0.161], ["F", "2i", 0.0578, 0.783, 0.5151], ["F", "2i", 0.0854, 0.6062, 0.702], ["F", "2i", 0.4225, 0.6571, 0.5479]], "relaxed_in": "r²SCAN+rVV10", "starting_structure": "a measured one from the Crystallography Open Database"}, "ground_state": {"method": "r²SCAN+rVV10", "program": "our DFT code", "energy_above_hull_meV_per_atom": 260, "magnetic_order": "ferromagnetic", "kind_of_order_is_decided_in_this_method": false}, "notes_on_the_results": {"notes": ["The remaining notes are on the crystal's structure and ground state.", "Its volume ends 8% smaller than in the measured structure from which it began. The calculation leaves out thermal and zero-point expansion.", "The magnetic order is undecided, since the lowest states are too close to rank with confidence."]}, "run_times": {"this_property": ["Our DFT code, r²SCAN+rVV10 single point with Bader charges (29 atoms, 160 k-points, spin-polarised): 68 s on 16 vCPUs (AMD EPYC)."]}}